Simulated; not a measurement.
{"subject": "Diffusion of one Sn adatom on monolayer MoTe₂", "series": ["Adatoms on monolayer MoTe₂, in which the adatom changes", "Sn adatoms on free-standing monolayers, in which the monolayer changes"], "substrate": "The cell has Mo₁₆Te₃₂ and one adatom, in 14.16 × 14.16 Å at 60°, and is 19.1 Å high. The sheet is free-standing, with no atom held, and its unstrained r²SCAN+rVV10 lattice constant is 3.540 Å. The clean slab was relaxed in each semilocal method, also from one random shake, which found nothing lower by over 0.02 eV.", "method": {"r²SCAN+rVV10": "Plane-wave PAW in the DFT code, with a cutoff of 450 eV (the middle of a smooth one), 2 × 2 k-points centred on Γ, Gaussian smearing of 0.01 eV extrapolated to zero, and a dipole correction. Spin is collinear, with a free moment. Each site and saddle is converged to 0.03 eV/Å on DFT's own forces, and each saddle's DFT curvature along its path is negative or nearly zero, unless a doubt says otherwise. Forces had an SCF tolerance of 1e-6 eV an atom, which is looser than the default. Each energy had the default, and the program's search for lower electronic states.", "rev-vdW-DF2": "Converged in the same way at its own lattice constant (-0.0%), with a cutoff of 420 eV. r²SCAN+rVV10's points didn't give its barriers, so it had a search of its own, from those paths.", "PBEsol": "Converged in the same way at its own lattice constant (-1.4%), with a cutoff of 420 eV. r²SCAN+rVV10's points didn't give its barriers, so it had a search of its own, from those paths.", "HSE06+D3(BJ)": "Single points on r²SCAN+rVV10's structures, at 420 eV, with the search for lower electronic states. D3 has its published weights, under which its coefficients can jump along a path, so the barriers are HSE06's without it. Only each route's highest saddle was repeated.", "search": "The learned potential PET-MAD-S v1.6.0, corrected to this case's 18 r²SCAN+rVV10 points, proposed the structures. From 8 unlike places it found 1 site and traced 1 path between sites. Exchange with the surface's atoms isn't covered. Every energy here is DFT's, but which sites a saddle joins, and the stability of each point in other directions, rest on that corrected potential.", "left_out": "The energies have no zero-point or thermal part, and no spin–orbit coupling. The cell is neutral, and the surface has no defects but those named."}, "known_errors": ["Against 87 measured barriers on flat faces, mostly of metals, r²SCAN+rVV10's median error is 26% (0.08 eV), more often too high than too low, which misses our mark of 20%. Between cases that share an adatom or a substrate and differ by over 0.1 eV, it has the right order in 169 of 186 pairs, with a mean error of 47% of the mean difference. The measurements have errors too, and those of different laboratories sometimes differ severalfold. Only 9 of them aren't on metals (Ge(001), Si(001), TiO2(110), graphene), and there the median error is 31% (0.09 eV), or 26% in PBEsol.", "Against 26 measured adsorption energies of metal atoms, nearly all on metals, r²SCAN+rVV10's median error is 26% (0.53 eV; always guessing the measured median gives 15%), and it binds too strongly in 21. That misses our mark of 10%.", "A harder search from other starts, begun on another potential, was made for 10 random cases of this sort. It changed 1 of 8 barriers by over 0.03 eV (+0.03 eV), and 1 more had a value in only one of the searches. Rearranged structures are only met by chance, and it met one over 0.1 eV below the usual search's lowest in none of those cases. In one its lowest site was 0.4 eV (15%) higher.", "In 5 random cases on sheets, a wider cell changed barriers by a mean of 0.01 eV (2% of their mean size) and at most 0.02 eV, and adsorption energies by a mean of 0.03 eV (1% of their mean size) and at most 0.08 eV. In 1 case the larger cell gave no barrier."], "meanings": "An adsorption energy is from the clean slab and the free atom, and is negative where the atom binds. A barrier for hopping is the highest saddle on the lowest route that was found from the adatom's lowest site to a copy of it, less that site's energy. A structure counts as rearranged, and not as a site, if an atom of the slab has left its place, or if the adatom lies over 2 Å below where it would touch the slab from above (by covalent radii).", "doubts": ["Some of these results are doubtful; see the notes after them."], "energies_eV": {"barrier for hopping, in the easiest direction": {"r²SCAN+rVV10": 0.141, "rev-vdW-DF2": 0.101, "PBEsol": 0.03, "HSE06": 0.105}, "adsorption energy": {"r²SCAN+rVV10": -1.201, "rev-vdW-DF2": -1.176, "PBEsol": -1.275, "HSE06+D3(BJ)": -1.438}}, "agreement_between_methods": ["The barrier for hopping spans 0.111 eV among these 4 methods, or 118% of their mean size.", "The adsorption energy spans 0.262 eV among these 4 methods, or 21% of their mean size.", "They agree on the sign of each energy that more than one of them gives."], "rates_per_second": {"about": "At 25, 100, 250 and 400 °C, for crossing one copy of that saddle from the site that its barrier counts from, by transition-state theory with no tunnelling or recrossing. The prefactors haven't been checked against measurements, and an error of 0.1 eV in a barrier changes a rate 49-fold at 25 °C and 5.6-fold at 400 °C.", "hopping, in the easiest direction": {"prefactor": "6.2e12, 7.8e12, 1.1e13, 1.4e13 (assumed to be kT/h, so these rates may be tenfold off or more)", "note": "The barrier is under 3 kT from 25 °C in PBEsol, and from 250 °C in rev-vdW-DF2 and HSE06, and from 400 °C in r²SCAN+rVV10. The motion is then no longer by separate hops, and the rate is only a scale.", "r²SCAN+rVV10": "2.6e10, 9.7e10, 4.8e11, 1.2e12", "rev-vdW-DF2": "1.2e11, 3.4e11, 1.2e12, 2.5e12", "PBEsol": "1.9e12, 3.1e12, 5.6e12, 8.4e12", "HSE06": "1.0e11, 3.0e11, 1.1e12, 2.3e12", "fastest_over_slowest": "75, 32, 12, 6.8"}}, "routes_in_r²SCAN+rVV10": {"barrier for hopping, in the easiest direction": "Routes of this height span the whole plane. On the corrected potential one of them has 1 move, of 3.5 Å, and advances by (-1.8, -3.1) Å."}, "sites_and_saddles_in_r²SCAN+rVV10": {"lowest site": {"place": "the site above Te", "nearest_neighbours_A": "1 Te at 2.83", "height_over_the_clean_slab's_outermost_atom_A": 2.74, "most_displaced_atom_of_the_slab": "Te, by 0.09 Å", "adatom's_Bader_charge_e": 0.14, "adatom's_Hirshfeld_moment_muB": 1.36, "cell's_moment_muB": 2.0, "highest_filled_and_lowest_empty_level_at_the_sampled_k_points_from_the_vacuum_eV": {"r²SCAN+rVV10": [-4.57, -3.8], "HSE06+D3(BJ)": [-4.65, -3.6]}, "atoms_around_the_adatom_A": "Sn 0.00 0.00 0.00; Te 0.00 0.00 -2.83; Te -1.77 -3.07 -2.73; Te 1.77 -3.07 -2.73; Te -3.54 0.00 -2.73; Te 3.54 0.00 -2.73; Te -1.77 3.07 -2.73; Te 1.77 3.07 -2.73"}, "saddle of the hop": {"energy_over_the_lowest_site_eV": 0.141, "place": "1.0 Å from a hexagon's centre", "nearest_neighbours_A": "1 Te at 2.98, 1 Te at 2.99", "height_over_the_clean_slab's_outermost_atom_A": 2.4, "most_displaced_atom_of_the_slab": "Mo, by 0.04 Å", "adatom's_Bader_charge_e": 0.33, "adatom's_Hirshfeld_moment_muB": 0.96, "cell's_moment_muB": 2.0, "highest_filled_and_lowest_empty_level_at_the_sampled_k_points_from_the_vacuum_eV": {"r²SCAN+rVV10": [-4.09, -3.7], "HSE06+D3(BJ)": [-4.17, -3.5]}, "adatom's_rough_share_of_the_motion_along_the_path": 0.9, "atoms_around_the_adatom_A": "Sn 0.00 0.00 0.00; Te -0.89 -1.51 -2.41; Te 0.87 1.55 -2.40; Te 2.65 -1.52 -2.38; Te -2.69 1.57 -2.39; Mo -0.93 0.55 -4.19"}}, "in_the_other_searches": {"rev-vdW-DF2": {"lowest site": {"place": "the site above Te", "nearest_neighbours_A": "1 Te at 2.86", "size_of_the_adatom's_moment_muB": 1.32}, "saddle of the easiest hop": {"place": "1.0 Å from a hexagon's centre", "nearest_neighbours_A": "1 Te at 3.01, 1 Te at 3.02", "size_of_the_adatom's_moment_muB": 0.12}}, "PBEsol": {"lowest site": {"place": "1.0 Å from the site above Mo", "nearest_neighbours_A": "2 Te at 2.89", "size_of_the_adatom's_moment_muB": 0.0}, "saddle of the easiest hop": {"place": "0.4 Å from a bond's middle", "nearest_neighbours_A": "1 Te at 2.82", "size_of_the_adatom's_moment_muB": 1.14}}}, "clean_surface": {"band_edges_on_a_Γ_centred_3x3_mesh_from_the_vacuum_eV": {"r²SCAN+rVV10": [-5.07, -3.9], "HSE06+D3(BJ)": [-5.21, -3.7]}, "the_same_at_the_k_points_of_the_adatom's_runs,_which_can_miss_the_edges": {"r²SCAN+rVV10": [-5.17, -3.78], "HSE06+D3(BJ)": [-5.31, -3.57]}}, "free_atom": {"moment_muB": {"r²SCAN+rVV10": 2.0, "rev-vdW-DF2": 2.0, "PBEsol": 2.0, "HSE06+D3(BJ)": 2.0}, "has_fractional_occupations_in": ["rev-vdW-DF2", "PBEsol"]}, "notes_on_the_results": {"doubts": ["The search in PBEsol ended with a site or path that DFT hadn't converged and that might change a barrier.", "The separate search in PBEsol gave a lower barrier for hopping in the easiest direction. Its saddle isn't quite r²SCAN+rVV10's, so the difference may be a missed path's, and not the functional's.", "In rev-vdW-DF2 and PBEsol the spin differs between a site and its saddle. The barrier assumes that it changes freely, and a crossing of the two states elsewhere on the path could lie higher.", "The methods give the adatom unlike spins at its lowest site, with 1.4 μB in r²SCAN+rVV10, 1.3 μB in rev-vdW-DF2, 0.0 μB in PBEsol and 1.4 μB in HSE06+D3(BJ)."]}, "run_times": ["r²SCAN+rVV10 scan of a sheet's lattice constant in the DFT code (3 atoms): 17 s on 8 vCPUs (AMD EPYC).", "r²SCAN+rVV10 relaxation of a clean slab (48 atoms): 219 s on 16 vCPUs (AMD EPYC).", "search for sites and paths on the learned potential PET-MAD-S v1.6.0 (49 atoms): 55 s on 8 vCPUs (AMD EPYC).", "r²SCAN+rVV10 single points that steer the search in the DFT code, 5 runs (49 atoms): 14 to 21 s each on one H100.", "search for sites and paths on the learned potential PET-MAD-S v1.6.0, corrected to the DFT points so far, 11 runs (49 atoms): 61 to 128 s each on 8 vCPUs (AMD EPYC, Intel Xeon).", "r²SCAN+rVV10 points that settle a minimum, and its search for lower states, in the DFT code (49 atoms): 43 s on one H100.", "r²SCAN+rVV10 points that settle a saddle, and its search for lower states, in the DFT code (49 atoms): 82 s on one H100.", "r²SCAN+rVV10 single point of a clean slab, with the search for lower states, in the DFT code (48 atoms): 441 s on 16 vCPUs (Intel Xeon).", "r²SCAN+rVV10 states of a free atom in the DFT code (1 atoms): 148 s on 8 vCPUs (AMD EPYC).", "r²SCAN+rVV10 single point of a clean slab, for its band edges, in the DFT code (48 atoms): 10 s on 32 vCPUs (Intel Xeon).", "r²SCAN+rVV10 single points for the adatom's vibrations in the DFT code, 2 runs (49 atoms): 28 to 33 s each on one H100.", "rev-vdW-DF2 scan of a sheet's lattice constant in the DFT code (3 atoms): 22 s on 8 vCPUs (AMD EPYC).", "rev-vdW-DF2 relaxation of a clean slab, 2 runs (48 atoms): 20 to 241 s each on 16 vCPUs (Intel Xeon 6975P-C, Intel Xeon Platinum 8488C).", "rev-vdW-DF2 single point of a clean slab, with the search for lower states, in the DFT code (48 atoms): 79 s on 16 vCPUs (AMD EPYC).", "rev-vdW-DF2 states of a free atom in the DFT code (1 atoms): 54 s on 8 vCPUs (AMD EPYC).", "rev-vdW-DF2 points that settle a minimum, and its search for lower states, in the DFT code, 2 runs (49 atoms): 27 to 44 s each on one H100.", "rev-vdW-DF2 points that settle a saddle, and its search for lower states, in the DFT code, 5 runs (49 atoms): 44 to 209 s each on one H100.", "rev-vdW-DF2 single points that steer the search in the DFT code, 2 runs (49 atoms): 15 to 18 s each on one H100.", "PBEsol scan of a sheet's lattice constant in the DFT code (3 atoms): 17 s on 8 vCPUs (AMD EPYC).", "PBEsol relaxation of a clean slab, 2 runs (48 atoms): 15 to 191 s each on 16 vCPUs (AMD EPYC, Intel Xeon).", "PBEsol single point of a clean slab, with the search for lower states, in the DFT code (48 atoms): 82 s on 16 vCPUs (Intel Xeon).", "PBEsol states of a free atom in the DFT code (1 atoms): 70 s on 8 vCPUs (AMD EPYC).", "PBEsol points that settle a minimum, and its search for lower states, in the DFT code, 3 runs (49 atoms): 24 to 75 s each on one H100.", "PBEsol points that settle a saddle, and its search for lower states, in the DFT code, 6 runs (49 atoms): 36 to 123 s each on one H100.", "PBEsol single points that steer the search in the DFT code, 2 runs (49 atoms): 17 to 27 s each on one H100.", "HSE06+D3(BJ) single point of a clean slab, with the search for lower states, in the DFT code (48 atoms): 46 s on one H100.", "HSE06+D3(BJ) states of a free atom in the DFT code (1 atoms): 107 s on 8 vCPUs (AMD EPYC).", "HSE06+D3(BJ) single point of a clean slab, for its band edges, in the DFT code (48 atoms): 9 s on one H100.", "HSE06+D3(BJ) single points, with the search for lower states, in the DFT code (49 atoms): 116 s on one H100."]}